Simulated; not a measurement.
{"step": "BH3* → BH2* + H*", "covered_by": "(CH3)3CN*, 3 in the cell, or 1.7 a nm²", "face": "Mo(110)", "about": "Part of a network of reactions for the thermal atomic layer deposition of Mo on itself. The slab was cut from the crystal at rev-vdW-DF2's lattice (a = 3.149 Å), and is 6.7 Å thick, with its lowest 50% of atoms held. In rev-vdW-DF2's tests of this slab with Cl, CO and an adatom, a finer k-mesh than the energies' moved an energy of adsorption by up to 0.03 eV (1.5%), a wider cell (where the site was the same) by 0.02 eV (0.8%), and more held layers by 0.02 eV (0.9%), where the percentages are of those energies' mean size. ", "method": "Plane-wave PAW DFT in our DFT code. rev-vdW-DF2 made the structures and vibrations, from starts that learned potentials proposed, and r²SCAN+rVV10, optB88-vdW and RPBE are single points on those structures. optB88-vdW is close kin to rev-vdW-DF2, so their agreement shows little. RPBE has no dispersion, so it binds large fragments too weakly, to the slab and to each other. A star marks what is adsorbed. Energies are electronic, with no zero-point energy unless they say so. PET-MAD ran with D3 dispersion. The slab is Mo100, with its lowest 50 atoms held, in a cell of 1.75 nm² by 25 Å, with a dipole correction. Its k-mesh is 2×2 shifted for structures and 3×3 for energies, which are extrapolated from a Gaussian smearing of 0.2 eV. Each energy had a search for lower electronic states. rev-vdW-DF2's also tested for a magnet, and the other methods have spin only where it found one. In a bond or a structure the slab's atoms are marked (s) and the layer's (l), and z is from the slab's highest atom under the layer alone. Atoms count as bonded within 1.22 times the sum of their covalent radii plus 0.1 Å, and hollows of different stacking aren't told apart. Wavenumbers are with the slab held still, so by the reduced mass the stretch of a bond to one of its atoms is too low, by up to about half where that atom is much the lighter. The layer is held still too, so the stretch of a heavy atom's bond to one of its light atoms can be several times too low. The layer's copies are spectators, and whatever the equation names is added to them. Every structure has that same count, which stay whole on the slab but are arranged anew, and its energy is taken against the layer alone, as its own search arranged it, which needn't be the lowest way. What is added can squeeze the spectators into the rest of a small cell, which can cost more than on a wide face at this coverage. Only a metal atom that is added, bare or in a complex, may bond to spectators, and not if one of its ligands is their like. Any other bond to one counts as another species, and so as another step. Whether such a layer would form, or last at a process's temperature, isn't tested here. Each reactant and product is at its lowest found, in a cell of its own with the whole layer.", "the_layer_alone_in_rev-vdW-DF2": {"copies_by_their_bonds": {"N to 3 Mo": 3}}, "search": "The learned potential PET-MAD began 18 scans and 40 guesses with the bonds half made, tried tops in 64 further arrangements of the spectators, and refined the lowest. DFT tried 3 of its lowest paths, and a lower one may exist. Moves between sites, of the spectators too, are taken to be faster than the step.", "known_errors": ["Against 15 barriers of small molecules on Ru, Rh, Ir and NiAl, derived from measurements (three are those of functionals that match molecular beams, one of them RPBE), the mean absolute error was 0.41 eV (46% of the mean size) in rev-vdW-DF2, 0.50 (55%) in r²SCAN+rVV10, 0.35 (39%) in optB88-vdW and 0.16 (18%) in RPBE. On average rev-vdW-DF2 put the 7 from the gas 0.56 eV (77%) too low, the 5 splittings on the surface 0.29 eV (31%) too low and the 3 recombinations 0.28 eV (22%) too high. In rev-vdW-DF2, 29 differences between them of over 0.2 eV (0.87 on average) were 58% off, and 86% had the right sign. So rev-vdW-DF2 missed our pass mark (0.2 eV and 25%, with differences under 50% off and 85% right in sign). RPBE met it. Trends between faces are barely tested. No measured case had a halogen, a precursor or a large ligand, or was on Mo or a silicide.", "That check is of clean faces. Among spectators only two values were checked, water's binding among O on Ru and CO's barrier to burning among O on Rh (with 0.44 of a layer, against the measured 0.5), and the mean absolute error was 0.18 eV (20% of the mean size) in rev-vdW-DF2, 0.33 (37%) in r²SCAN+rVV10, 0.18 (21%) in optB88-vdW and 0.27 (30%) in RPBE. These are too few for a pass.", "A lower arrangement may exist. A fragment that is no step's reactant has seldom had such a start.", "Of 161 random states and tops on covered faces, a search twice as long from another seed found one lower by over 0.1 eV for 29 (18%), by 1.12 eV at most, and only a higher one for 25. It found one for 1 of the 2 that had none.", "In 14 random cases with no spin in the narrower cells, VASP's r²SCAN+rVV10 gave the saddles' heights over their two ends within 0.008 eV of this program's on average (1.0% of their mean size), and 0.04 eV at worst."], "outcome": "The top is a saddle that was converged on DFT's forces, with a negative curvature along its mode. DFT relaxations from its two sides gave the structures before and after it. Those could stop at 0.05 eV/Å, so either may be a shelf and no true minimum.", "top_above_the_reactants_eV": {"covered": {"rev-vdW-DF2": 0.33, "r²SCAN+rVV10": 0.3, "optB88-vdW": 0.36, "RPBE": 0.33, "range": "0.06 eV, 18% of their mean size (0.06 eV without RPBE)"}, "clean": {"rev-vdW-DF2": 0.4, "r²SCAN+rVV10": 0.36, "optB88-vdW": 0.42, "RPBE": 0.35}}, "top_above_the_free_molecule_eV": {"covered": {"rev-vdW-DF2": -2.69, "r²SCAN+rVV10": -2.94, "optB88-vdW": -2.51, "RPBE": -2.13, "range": "0.81 eV, 32% of their mean size (0.43 eV without RPBE)", "signs": "agree"}, "clean": {"rev-vdW-DF2": -2.57, "r²SCAN+rVV10": -2.82, "optB88-vdW": -2.39, "RPBE": -2.09}}, "top_above_the_products_eV": {"covered": {"rev-vdW-DF2": 0.62, "r²SCAN+rVV10": 0.7, "optB88-vdW": 0.62, "RPBE": 0.62, "range": "0.08 eV, 12% of their mean size (0.08 eV without RPBE)"}, "clean": {"rev-vdW-DF2": 0.59, "r²SCAN+rVV10": 0.65, "optB88-vdW": 0.59, "RPBE": 0.55}}, "reaction_energy_eV": {"covered": {"rev-vdW-DF2": -0.3, "r²SCAN+rVV10": -0.4, "optB88-vdW": -0.26, "RPBE": -0.29, "range": "0.14 eV, 45% of their mean size (0.14 eV without RPBE)", "signs": "agree"}, "clean": {"rev-vdW-DF2": -0.2, "r²SCAN+rVV10": -0.29, "optB88-vdW": -0.17, "RPBE": -0.19}}, "rise_of_the_top_from_the_clean_face_eV": {"rev-vdW-DF2": -0.12, "r²SCAN+rVV10": -0.12, "optB88-vdW": -0.12, "RPBE": -0.05, "range": "0.07 eV, 68% of their mean size (0.00 eV without RPBE)", "signs": "agree"}, "rates": {"about": "By transition-state theory, at kT/h over the highest in free energy of the top and the two sides, with no tunnelling, diffusion or count of equivalent paths. Where two fragments meet, a constant is per site, and is to be multiplied by both coverages. The adsorbate's atoms vibrate harmonically on a rigid slab, with imaginary modes and those under 50 cm⁻¹ raised to that, which understates the entropy of what is loosely bound. They leave out the layer's own vibrations and the entropy of its arrangements.", "°C": [200, 300, 400], "forward": {"rev-vdW-DF2_zero_point_change_to_the_top_eV": -0.1, "rev-vdW-DF2_prefactor_over_the_top_at_300_°C_per_s": "2.2e+13", "log10_rate_constant_per_s": {"rev-vdW-DF2": [10.8, 11.3, 11.7], "r²SCAN+rVV10": [11.1, 11.6, 11.9], "optB88-vdW": [10.5, 11.1, 11.5], "RPBE": [10.8, 11.3, 11.7], "range": [0.6, 0.5, 0.4], "range_without_RPBE": [0.6, 0.5, 0.4]}}, "backward": {"rev-vdW-DF2_zero_point_change_to_the_top_eV": -0.01, "rev-vdW-DF2_prefactor_over_the_top_at_300_°C_per_s": "9.8e+12", "log10_rate_constant_per_s": {"rev-vdW-DF2": [6.4, 7.6, 8.4], "r²SCAN+rVV10": [5.6, 6.9, 7.8], "optB88-vdW": [6.4, 7.6, 8.4], "RPBE": [6.5, 7.6, 8.5], "range": [0.9, 0.7, 0.7], "range_without_RPBE": [0.8, 0.7, 0.6]}}, "from_the_gas": {"about": "Of an ideal gas that is trapped at every collision, and then either leaves or takes this step, on 15 sites a nm². It assumes a free way to where the path begins, which may be a ready hole in the layer, so the real chance may be orders of magnitude lower.", "collisions_per_site_and_s_at_10_Pa": [22000.0, 20000.0, 18000.0], "log10_chance_per_collision_if_the_way_in_is_free": {"rev-vdW-DF2": [0.0, 0.0, 0.0], "r²SCAN+rVV10": [0.0, 0.0, 0.0], "optB88-vdW": [0.0, 0.0, 0.0], "RPBE": [0.0, 0.0, 0.0], "range": [0.0, 0.0, 0.0], "range_without_RPBE": [0.0, 0.0, 0.0]}}}, "in_rev-vdW-DF2": {"apart": {"BH3*": "B to 3 Mo; H to 1 Mo (×3)", "BH2*": "B to 4 Mo; H to 1 Mo (×2)", "H*": "H to 3 Mo"}, "along_the_path": {"before": {"eV_against_the_top_on_the_structures_mesh": -0.29, "parting_B1–H2_Å": 1.27, "bonded": "B to 3 Mo; H to 1 Mo (×3)"}, "top": {"eV_against_the_top_on_the_structures_mesh": 0.0, "parting_B1–H2_Å": 1.8, "bonded": "B to 3 Mo; H to 2 Mo; H to 1 Mo"}, "after": {"eV_against_the_top_on_the_structures_mesh": -0.32, "parting_B1–H2_Å": 2.58, "bonded": "B to 4 Mo; H to 3 Mo; H to 1 Mo"}}, "at_the_top": {"bonds_to_the_slab_Å": {"B1–Mo(s)": [2.23, 2.31, 2.62], "H2–Mo(s)": [1.9, 2.0], "H3–Mo(s)": [1.91]}, "own_bonds_Å": {"B1–H3": 1.3, "B1–H4": 1.21}, "bader_charge_e": -0.9, "bader_charges_e": {"B1": 0.54, "H2": -0.37, "H3": -0.52, "H4": -0.56}, "work_function_eV": {"the_layer_alone": 3.92, "with_it": 3.94}, "wavenumbers_cm-1": "658i 174 330 370 443 628 693 989 1301 1348 1828 2474", "to_the_nearest_spectators_Å": ["H4–H(l) 2.51", "B1–H(l) 3.34", "H3–H(l) 4.91"], "structure_Å": "B1 0.00 0.00 1.57; H2 -0.44 1.73 1.34; H3 -1.13 -0.60 1.78; H4 0.46 0.17 2.68; Mo(s) -0.99 -1.19 -0.04; Mo(s) 1.72 -1.15 -0.04; Mo(s) 0.84 1.42 -0.04; Mo(s) -1.90 1.45 0.00; H(l) 2.90 -0.26 2.98; H(l) -0.09 -3.02 2.99; H(l) -5.05 -3.35 2.89"}}, "notes": ["Some of the clean face's values are from a cell of another width."], "doubts": ["The barrier to getting through the layer from the gas has no estimate here, and may be what limits this step."], "run_times": ["a search for a fragment's layers with the learned potential PET-MAD (226 atoms): 4,236 s on 16 vCPUs (AMD EPYC).", "anneals by molecular dynamics, and relaxations with a learned potential, and not DFT (142 atoms): 165 s on one shared H100.", "relaxations with a learned potential, and not DFT (142 atoms): 2 s on one shared H100.", "rev-vdW-DF2 relaxation of a slab in our DFT code, 4 runs (142 atoms): 279 to 338 s each on 16 vCPUs (AMD EPYC).", "rev-vdW-DF2 single point on a slab in our DFT code, with a search for lower electronic states, 2 runs (142 atoms): 83 to 881 s each on 16 vCPUs (AMD EPYC).", "a search for a fragment's poses with the learned potential PET-MAD (104 atoms): 94 s on 16 vCPUs (AMD EPYC).", "a search for a step's saddles with the learned potential PET-MAD, 2 runs (104 to 146 atoms): 307 to 1,059 s each on 16 vCPUs (Intel Xeon).", "a search for a fragment's poses among spectators with the learned potential PET-MAD (146 atoms): 712 s on 16 vCPUs (Intel Xeon).", "rev-vdW-DF2 search for a saddle and its ends in our DFT code, with the learned potential PET-MAD choosing the steps (146 atoms): 2,422 s on 16 vCPUs (AMD EPYC).", "r²SCAN+rVV10 single point on a slab in our DFT code, with a search for lower electronic states, 2 runs (142 to 146 atoms): 296 to 327 s each on 16 vCPUs (AMD EPYC).", "optB88-vdW single point on a slab in our DFT code, with a search for lower electronic states, 2 runs (142 to 146 atoms): 95 to 107 s each on 16 vCPUs (AMD EPYC).", "RPBE single point on a slab in our DFT code, with a search for lower electronic states, 2 runs (142 to 146 atoms): 97 to 205 s each on 16 vCPUs (AMD EPYC, Intel Xeon).", "a run of our DFT code that needed more memory (146 atoms): 322 s on 16 vCPUs (AMD EPYC).", "rev-vdW-DF2 single point on a slab in our DFT code, with a search for lower electronic states (146 atoms): 804 s on 32 vCPUs (AMD EPYC).", "rev-vdW-DF2 force constants of an adsorbate by finite differences in our DFT code (146 atoms): 1,936 s on 16 vCPUs (Intel Xeon)."]}